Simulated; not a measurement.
{"formula": "Fe3Cr2Sb(PO4)6", "space_group": "P1", "property": "band gap and magnetic moments under pressure", "method": {"name": "r²SCAN+U (U = 2.5 eV on Fe and 1 eV on Cr), from cells of slightly less and more volume with the shape and atoms relaxed, at 0 K", "program": "dft", "known_error": "In our tests of r²SCAN on nine mostly stiff crystals without moments, the gap's dE/d ln V was on average 1.0 eV from the measured one and its dE/dP 7 meV per GPa, though a soft crystal's error per GPa can be many times that, and those tests say nothing of a magnet's slopes."}, "notes": ["The slopes leave out spin–orbit coupling, which can change them.", "The remaining notes are on the crystal's structure and ground state.", "In our tests on oxides, the gap in r²SCAN with a U missed measured ones by 0.5 eV on average, and was about as often too wide as too narrow.", "r²SCAN+U can choose the wrong magnetic order, or give one to a crystal that really has none.", "With a U, an order of the d orbitals can distort a crystal far more than it really does."], "caution": "The crystal's structure or ground state is in some doubt; see the notes after the results.", "structure": {"cell": {"a": 8.466, "b": 8.482, "c": 8.594, "alpha": 91.69, "beta": 118.26, "gamma": 119.34}, "sites": [["Fe", "1a", 0, 0, 0], ["Fe", "1a", 0.0039, 0.4998, 0.5036], ["Fe", "1a", 0.585, 0.2127, 0.7972], ["Cr", "1a", 0.2854, 0.8624, 0.1448], ["Cr", "1a", 0.2937, 0.3571, 0.649], ["Sb", "1a", 0.5815, 0.7134, 0.2933], ["P", "1a", 0.0885, 0.3968, 0.8988], ["P", "1a", 0.0885, 0.9092, 0.6869], ["P", "1a", 0.5017, 0.3098, 0.4028], ["P", "1a", 0.5043, 0.8045, 0.616], ["P", "1a", 0.7826, 0.1067, 0.1861], ["P", "1a", 0.806, 0.6055, 0.1088], ["O", "1a", 0.1061, 0.7498, 0.6369], ["O", "1a", 0.107, 0.9185, 0.8724], ["O", "1a", 0.1185, 0.2468, 0.9691], ["O", "1a", 0.1284, 0.4163, 0.7414], ["O", "1a", 0.2628, 0.1075, 0.704], ["O", "1a", 0.2721, 0.6, 0.0686], ["O", "1a", 0.3216, 0.6059, 0.5902], ["O", "1a", 0.3267, 0.1188, 0.236], ["O", "1a", 0.4616, 0.3024, 0.5598], ["O", "1a", 0.4723, 0.7872, 0.4176], ["O", "1a", 0.4776, 0.4704, 0.3349], ["O", "1a", 0.483, 0.9663, 0.6505], ["O", "1a", 0.6009, 0.9387, 0.2105], ["O", "1a", 0.6287, 0.4475, 0.9179], ["O", "1a", 0.6505, 0.1552, 0.0307], ["O", "1a", 0.6784, 0.6722, 0.1436], ["O", "1a", 0.7193, 0.84, 0.763], ["O", "1a", 0.7237, 0.3559, 0.4707], ["O", "1a", 0.8689, 0.8743, 0.5258], ["O", "1a", 0.8763, 0.367, 0.8453], ["O", "1a", 0.8914, 0.0333, 0.1409], ["O", "1a", 0.9153, 0.5463, 0.2662], ["O", "1a", 0.9546, 0.2638, 0.3782], ["O", "1a", 0.985, 0.7729, 0.0955]], "relaxed_in": "r²SCAN+U (U = 2.5 eV on Fe and 1 eV on Cr)", "starting_structure": "a calculated one from the Materials Project"}, "values": {"gap_slope_with_pressure_meV_per_GPa": -43.1, "gap_slope_with_log_volume_eV": 5.7, "least_direct_gap_slope_with_log_volume_eV": 5.82, "log_moment_slope_with_log_volume": 0.17, "hydrostatic_bulk_modulus_GPa": 132}, "ground_state": {"method": "r²SCAN+U", "program": "dft", "energy_above_hull_meV_per_atom": 91, "band_gap_eV": 0.52, "band_gap_with_spin_orbit_eV": 0.51, "magnetic_order": "ferrimagnetic"}, "notes_on_the_results": {"notes": ["With 2% less and more volume (steps of 0.02 in ln V), and the shape and atoms relaxed, in the same magnetic order, the pressure changes by +2.74 and −2.54 GPa, which is a bulk modulus of 132 GPa. Each 1% of volume changes a by 0.33%, b by 0.37% and c by 0.30%, and the angles too.", "The r²SCAN+U gap changes by −122 meV when squeezed and by +105 meV when stretched, so dE/d ln V is 5.70 eV and dE/dP is −43.1 meV per GPa.", "The least direct gap changes by −125 meV when squeezed and by +107 meV when stretched, so its dE/d ln V is 5.82 eV and its dE/dP is −44.1 meV per GPa.", "The integral of the spin density's size, which is 0.63 μB per atom, changes by −0.39% when squeezed and by +0.30% when stretched, so d ln m/d ln V is 0.17. The net moment doesn't change.", "The remaining notes are on the crystal's structure and ground state.", "The crystal's relaxation began in space group R3 with 36 atoms in the primitive cell, and didn't keep that symmetry."]}, "run_times": {"this_property": ["r²SCAN+U relaxation in a fixed cell, 11 runs (36 atoms, 5×5×5 k-mesh, spin-polarised): from 6.3 min (3 steps) to 20 min (7 steps) on 16 vCPUs (Intel Xeon), summing to 2.4 h.", "r²SCAN+U single point with band energies, 3 runs (36 atoms, 5×5×5 k-mesh, bands at 50 k-points, spin-polarised): 3.0 to 5.8 min each on 16 vCPUs (Intel Xeon), summing to 15 min.", "Together these used 42 vCPU-hours."]}}